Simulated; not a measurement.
{"formula": "BiInTe2", "space_group": "R3m", "property": "lattice thermal conductivity", "of": {"temperature_K": 300}, "method": {"name": "the phonons' Boltzmann equation with three-phonon, four-phonon and isotope scattering but none by electrons, and wave-like tunnelling between branches, on forces from r²SCAN+rVV10", "program": "The DFT code, phono3py 4.13 and FourPhonon 1.3, with our own scripts for the force constants", "known_error": "In our test of r²SCAN near 300 K on 7 crystals with such strongly damped phonons, it was typically a factor of 1.4 from the measured value, and mostly too low. None of those was a metal or a magnet, or held hydrogen."}, "notes": ["The crystal is taken as perfectly ordered, and any mixing of its elements on one kind of site, as in a solid solution, would usually lower the conductivity, and greatly if their masses differ widely.", "The conductivity is a mean over directions, for the perfect lattice as it is at 0 K, whether or not that survives to this temperature.", "The force constants were fitted to the forces in 150 randomly displaced supercells, without the long-range forces of Born charges, which need a gap.", "The strongest bonds set the cubic forces' share, which says little of a loosely held atom.", "The carriers' medians are weighted by the heat that each mode carries, and that of the free path needn't be the product of the other two. These medians follow whichever modes still carry the heat, so more scattering can raise them.", "Branches are counted from the lowest at each wavevector.", "The phonons' mesh has 3,969 wavevectors, and a listed mode's share of the heat is that of all its equivalent wavevectors together. The modes nearest Γ also stand for the longer waves that the mesh misses, so their shares, and those of the lowest frequencies, depend on the mesh. The four-phonon rates are sampled at random, so the lifetime and share of a mode that is scattered mostly that way can be far off.", "Tunnelling between branches is in the conductivity, and is left out of the shares of the heat and of the medians.", "The grains' walls are taken to scatter every phonon. The values by axis within one grain have the bulk crystal's tunnelling.", "An element's sites are numbered in the order in which the structure lists them.", "The heat capacity and the diffusivity too are the vibrations' alone.", "The supercells' electrons are smeared by 0.2 eV, which weakens any anomaly that comes from the Fermi surface.", "Wavevectors q are in the reciprocal axes of the conventional cell.", "The vibrations are calculated without spin–orbit coupling, which can shift them with such heavy atoms."], "caution": "Some of these results are doubtful; see the notes after them.", "structure": {"cell": {"a": 4.412, "c": 24.324}, "sites": [["Bi", "3a", 0, 0, 0], ["In", "3a", 0, 0, 0.1724], ["Te", "3a", 0, 0, 0.4075], ["Te", "3a", 0, 0, 0.5879]], "relaxed_in": "r²SCAN+rVV10", "starting_structure": "a calculated one from the Alexandria database"}, "values": {"conductivity_W_per_m_K": 0.58, "conductivity_by_axis_W_per_m_K": {"a": 0.66, "b": 0.66, "c": 0.42}, "isotopically_pure_conductivity_W_per_m_K": 0.58, "conductivity_in_100_nm_grains_W_per_m_K": 0.52, "conductivity_by_axis_within_one_100_nm_grain_W_per_m_K": {"a": 0.58, "b": 0.58, "c": 0.38}, "frequency_below_which_heat_is_carried_in_100_nm_grains_cm-1": {"50%": 33, "90%": 92}, "percent_of_heat_by_the_lowest_three_branches_in_100_nm_grains": 69, "lattice_thermal_diffusivity_mm2_per_s": 0.48, "isochoric_heat_capacity_MJ_per_m3_K": 1.2, "heat_carriers": {"median_free_path_nm": 4.9, "median_speed_km_per_s": 1.1, "median_lifetime_ps": 4.6, "percent_of_heat_capacity_that_carries_half_the_heat": 3.5}, "frequency_below_which_heat_is_carried_cm-1": {"50%": 29, "90%": 87}, "percent_of_heat_by_frequency_cm-1": {"0 to 20": 31, "20 to 40": 37, "40 to 60": 10, "60 to 80": 7, "80 to 100": 8, "100 to 120": 6}, "percent_of_heat_by_branch": {"1": 28, "2": 24, "3": 22, "4": 1, "5": 4, "6": 3, "7 to 12": 19}, "modes_that_carry_the_most_heat": [{"branch": 3, "at": "q = (1/21, 0, 0)", "equivalent_wavevectors": 6, "frequency_cm-1": 10, "speed_km_per_s": 2.4, "lifetime_ps": 41, "percent_of_heat": 3.8}, {"branch": 1, "at": "q = (1/21, 0, 0)", "equivalent_wavevectors": 6, "frequency_cm-1": 5, "speed_km_per_s": 1.3, "lifetime_ps": 120, "percent_of_heat": 3.5}, {"branch": 1, "at": "q = (1/21, 0, 1/3)", "equivalent_wavevectors": 6, "frequency_cm-1": 8, "speed_km_per_s": 1.4, "lifetime_ps": 49, "percent_of_heat": 1.5}, {"branch": 3, "at": "q = (0, 0, 1/3)", "equivalent_wavevectors": 2, "frequency_cm-1": 13, "speed_km_per_s": 2.8, "lifetime_ps": 23, "percent_of_heat": 1.2}, {"branch": 2, "at": "q = (0, 1/21, 1/3)", "equivalent_wavevectors": 6, "frequency_cm-1": 8, "speed_km_per_s": 1.4, "lifetime_ps": 38, "percent_of_heat": 1.2}, {"branch": 3, "at": "q = (1/21, 1/21, 0)", "equivalent_wavevectors": 6, "frequency_cm-1": 17, "speed_km_per_s": 2.4, "lifetime_ps": 15, "percent_of_heat": 1.0}, {"branch": 1, "at": "q = (1/21, 1/21, 0)", "equivalent_wavevectors": 6, "frequency_cm-1": 9, "speed_km_per_s": 1.2, "lifetime_ps": 50, "percent_of_heat": 0.9}, {"branch": 2, "at": "q = (1/21, 0, 0)", "equivalent_wavevectors": 6, "frequency_cm-1": 6, "speed_km_per_s": 1.5, "lifetime_ps": 24, "percent_of_heat": 0.9}], "heat_capacity_weighted_anharmonic_linewidth_percent_of_frequency": 4.7, "cubic_forces_at_classical_thermal_displacements_percent_of_harmonic": 27, "four_phonon_percent_of_heat_carrying_phonons_scattering": 18, "tunnelling_percent_of_conductivity": 16}, "ground_state": {"method": "r²SCAN+rVV10", "program": "dft", "energy_above_hull_meV_per_atom": 90, "magnetic_order": "none"}, "notes_on_the_results": {"notes": ["In r²SCAN+rVV10 the crystal has no gap, or one of under 0.1 eV. Heat that electrons carry, which is most of a good metal's, is left out, and so is their scattering of phonons. In our test, InAs, InSb and black phosphorus, whose calculated gaps are under 0.1 eV, came within 13% of their measured conductivities. Cu, TiC and θ-TaN came within 15% of the lattice's part in published calculations that have that scattering, but W was 4 times as high. Al was about 2 to 3.5 times as high as published even without it. TiN, HfN, TaC and NbC, which were checked for their high values, were 4 to 9 times as high as published lattice parts.", "The conductivity would be 20% higher without four-phonon scattering, and 2% lower in the relaxation-time approximation.", "Our own correction for the longest sound waves, which phono3py's mesh samples poorly, gives 5% of the conductivity.", "Tunnelling isn't calculated again for the mean values without four-phonon scattering, with one isotope of each element and in grains, but is held at 0.09 W/(m K).", "By the fitted force constants, the lowest optical mode at Γ is 46 cm⁻¹, moving the atoms mostly along c, with 63% of its kinetic energy on In and 36% on Te (25% on Te1 and 12% on Te2); and the lowest mode of the waves that double the cell, at q = (0, 0, 3/2), is 20 cm⁻¹, moving the atoms mostly perpendicular to c, with 46% of its kinetic energy on Bi, 42% on Te (21% on Te2 and 21% on Te1) and 11% on In. Under 40 cm⁻¹ the fit can be off by tens of cm⁻¹, and can hide a weak instability.", "At 300 K its phonons are strongly damped. Heat then also shifts their frequencies, which is left out, and can change the value by a third or more.", "A separate calculation of its harmonic spectrum, by frozen waves, found no imaginary mode at its own wavevectors.", "The remaining notes are on the crystal's structure and ground state.", "Another structure of this formula, one built by analogy with a form of TlBiTe₂, in space group R-3m, lies 45 meV per atom below the crystal.", "The ground state's bands, in r²SCAN+rVV10, touch or overlap only slightly, and that functional can close a real gap."]}, "run_times": {"this_property": ["Drawing of randomly displaced supercells: 2 s on 4 vCPUs (AMD EPYC).", "r²SCAN+rVV10 single point, 154 runs: from 9 s (16 atoms, 3×3×3 k-mesh) to 83 s (32 atoms, 60 k-points) on 16 vCPUs, summing to 64 min.", "phono3py and FourPhonon, phonon Boltzmann transport with three-phonon scattering and randomly sampled four-phonon processes, after a fit of force constants to given forces (4 atoms, 3,969 three-phonon q-points): 4.6 min on 16 vCPUs (Intel Xeon).", "Together these used 18 vCPU-hours."]}}